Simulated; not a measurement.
{"formula": "Ba2CaBi2", "space_group": "Cmc2_1", "property": "point defect", "of": {"defect": "Ca on Ba's site", "site": ["Ba", "4a", 0, 0.0361, 0]}, "method": {"name": "r²SCAN+rVV10 supercell at one k-point, searched from several starting structures in PBEsol, corrected for its size, and set against HSE06's band edges", "program": "VASP 6.6.1, with our DFT code for the band edges and the permittivity, and pydefect 0.10.1 for the correction"}, "notes": ["Charges from +2 to −2 were calculated, in a supercell of 50 atoms whose images lie 13.2 Å apart. There, at one mean-value k-point, away from Γ, VASP relaxed 18 defect structures with PBEsol, and then, with r²SCAN+rVV10, the best at each charge that the defect held. A relaxation stops, often at its first step in the second functional, once it is predicted to gain under 4 meV more in the first or 8 meV in the second, and that gain is counted. One that runs out of steps may have up to 50 meV left. The size correction (after Kumagai and Oba) uses a static permittivity of 14.4 to 15.3 by axis. Of two sites it is on the one that is lowest at a charge of 0, by 0.27 eV in PBEsol. Its other charges were started only there, and on another site its levels may differ.", "An electron that might trap itself beside it wasn't sought. Only the nearest neighbours are listed, so longer bonds may be left out.", "The remaining notes are on the crystal's structure and ground state.", "Without spin–orbit coupling, the gap in r²SCAN+rVV10 of a compound of Pb, Bi or Po can be far wider than the real one, as it is in PbTe and Bi₂Te₃.", "With spin–orbit coupling a gap in r²SCAN+rVV10 is usually too narrow, so it needn't be nearer the real one than the gap without."], "caution": "Some of these results are doubtful; see the notes after them.", "structure": {"cell": {"a": 5.169, "b": 19.292, "c": 8.694}, "sites": [["Ba", "4a", 0, 0.0361, 0], ["Ba", "4a", 0, 0.2018, 0.3338], ["Ca", "4a", 0, 0.404, 0.1521], ["Bi", "4a", 0, 0.1762, 0.7428], ["Bi", "4a", 0, 0.438, 0.7903]], "relaxed_in": "r²SCAN+rVV10", "starting_structure": "a calculated one from the Alexandria database"}, "values": {"host_band_gap_eV": 1.36, "stable_charges": [0], "transition_levels": [], "formation_energy_with_fermi_level_at_valence_band_top_eV": {"0": 0.27}, "formation_energy_with_fermi_level_in_mid_gap_eV": 0.27, "growth_for_these_energies": {"favours_the_defect": "most", "chemical_potentials_from_elements_at_0_K_eV": {"Ca": -0.72, "Ba": -0.83}, "in_equilibrium_with": ["solid Ba₃Bi₂ (structure by analogy)", "solid BaCa₂Bi₂ (structure by analogy)"]}}, "ground_state": {"method": "r²SCAN+rVV10", "program": "our DFT code", "energy_above_hull_meV_per_atom": 1, "magnetic_order": "none"}, "notes_on_the_results": {"notes": ["Aligned by the mean electrostatic potential, HSE06's valence-band top lies 0.15 eV below r²SCAN+rVV10's, and its conduction-band bottom 0.11 eV above r²SCAN+rVV10's, whose gap is 1.11 eV with the supercell's settings. These values leave out spin–orbit coupling, which narrows the ground state's gap by 0.37 eV. Unless it is said below, a deep level stays put while those edges move, so its depth changes by that edge's shift.", "The defect is neutral at every Fermi level, with no level in the gap.", "At a charge of 0, it has 5 Bi at 3.30 to 3.61 Å and 4 Ca at 3.80 to 4.04 Å, where Ba had 5 Bi at 3.51 to 3.69 Å and 4 Ca at 3.86 to 4.14 Å.", "These energies put the crystal 1 meV per atom above its competing phases of other formulas, which is within the functional's error, so it is taken as level with them, which narrows the chemical potentials' range or fixes them.", "With the Fermi level at the valence-band top, the formation energy is 1.34 eV at a charge of +2. By these runs that charge is never stable, and in a larger cell the defect may not keep it."], "on_the_method": {"known_error": "This sort of defect wasn't checked systematically, but donors' levels deeper than 0.1 eV were 0.4 eV from measured ones on average, and anion vacancies' 0.6 eV; formation energies were 0.5 eV off for Schottky and Frenkel pairs, nearly all in halides, and a like calculation of neutral oxygen vacancies was 0.8 eV off."}}, "run_times": {"this_property": ["Our DFT code, r²SCAN single point, 2 runs (10 atoms): 14 s (24 k-points) and 33 s (120 k-points) on 4 vCPUs (AMD EPYC).", "Our DFT code, r²SCAN single point with band energies, 2 runs (10 atoms, 24 k-points): 16 s (bands at 8 k-points) and 36 s (bands at 49 k-points) on 4 vCPUs (AMD EPYC).", "Our DFT code, HSE06 single point with band energies (10 atoms, 48 k-points, bands at 1 k-point): 1.8 min on 32 vCPUs (AMD EPYC).", "Our DFT code, r²SCAN single point with band energies (10 atoms, 48 k-points, bands at 4 k-points): 19 s on 4 vCPUs (AMD EPYC).", "Our DFT code, r²SCAN DFPT Γ-point phonons, permittivity and Born charges with their ground state (10 atoms, 48 k-points, 324-point k-mesh for the density and further k-points of its own for the field's response): 2.6 min on 16 vCPUs (AMD EPYC).", "pydefect, finite-size charge corrections, 16 runs: 2 to 4 s each on 4 vCPUs (AMD EPYC), summing to 36 s.", "Its runs, timed or not, include those on the perfect crystal, and any on an element, but not those behind its hull of competing phases."]}}